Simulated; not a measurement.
{"formula": "Ca8MgN4", "space_group": "I4/m", "property": "relaxed structure and formation energy", "method": {"name": "r²SCAN", "program": "dft", "known_error": "On compounds other than oxides and halides in our tests, it missed measured formation enthalpies by 0.06 eV per atom and volumes by 1.6% on average. Its competing phases and elements may have used any of our builds. Put on one zero, their energies agreed within 0.13 meV per atom in nine of ten, but about one magnetic run in fifty ended in another state."}, "notes": ["A learned potential took the relaxation's first steps, and DFT finished it. No distortion of lower symmetry was looked for, except any that an order of spins or orbitals brings, so the crystal may be unstable against one.", "The hull is built from a list of measured and predicted phases of these elements, in the same method. Most of those were relaxed by a learned potential and then loosely by DFT, which in a few left the potential's cell as it was.", "The states at the Fermi level are averaged over about 0.1 eV.", "A label such as Ca1 counts that element's sites, in the structure's order.", "The formation energy is relative to fcc Ca, hcp Mg and N₂ molecules.", "Our list of phases has no other structure of this formula, so none was compared."], "caution": "Some of these results are doubtful; see the notes after them.", "values": {"formation_energy_eV_per_atom": -0.779, "energy_above_hull_meV_per_atom": 56, "cohesive_energy_eV_per_atom": 3.67, "band_gap_eV": 0.0, "states_at_fermi_level_per_eV_per_atom": 0.24, "unenhanced_sommerfeld_coefficient_mJ_per_K2_per_mol_of_atoms": 0.56, "density_g_per_cm3": 2.3, "volume_Å3_per_atom": 22.23, "magnetic_order": "ferromagnetic", "kind_of_order_is_decided_in_this_method": false, "net_moment_μB_per_formula_unit": 0.78, "dimensions_of_bonding": 3, "is_polar": false, "nearest_neighbours_Å": {"Ca–N": 2.41, "Mg–Mg": 3.6}, "neighbours": {"Ca1": "3 N (2 at 2.41 and 1 at 2.49 Å) [CaN₃, flat, with angles of 97 and 132°]", "Ca2": "3 N (1 at 2.44 and 2 at 2.46 Å), 9 Ca at 3.25 to 3.60 Å and 2 Mg at 3.68 Å", "Mg": "2 Mg at 3.60 Å and 8 Ca at 3.68 Å", "N": "6 Ca at 2.41 to 2.49 Å [NCa₆ octahedron, angles 83 to 97°]"}, "lowest_mixture_of_other_formulas": [{"formula": "Ca2N", "space_group": "R-3m", "share_of_atoms": 0.865, "formation_energy_eV_per_atom": -0.897, "structure_is_from": "the Materials Project"}, {"formula": "CaMg2", "space_group": "P6_3/mmc", "share_of_atoms": 0.086, "formation_energy_eV_per_atom": -0.131, "structure_is_from": "the Materials Project"}, {"formula": "CaMg2N2", "space_group": "P-3m1", "share_of_atoms": 0.048, "formation_energy_eV_per_atom": -0.98, "structure_is_from": "the Materials Project"}], "energy_above_that_mixture_meV_per_atom": 56}, "structure": {"cell": {"a": 12.674, "c": 3.598}, "sites": [["Ca", "8h", 0.0417, 0.3341, 0], ["Ca", "8h", 0.2995, 0.3447, 0], ["Mg", "2a", 0, 0, 0], ["N", "8h", 0.1547, 0.6676, 0]], "relaxed_in": "r²SCAN", "before_relaxation": {"source": "a calculated one from the Alexandria database", "space_group": "I4/m", "cell": {"a": 12.738, "c": 3.613}, "sites": [["Ca", "8h", 0.0419, 0.3345, 0], ["Ca", "8h", 0.3001, 0.345, 0], ["Mg", "2a", 0, 0, 0], ["N", "8h", 0.1545, 0.6679, 0]]}}, "notes_on_the_results": {"notes": ["Through its 3 N, Ca1 shares an edge with 1 Ca, and corners with 13 Ca (Ca–N–Ca 91 to 176°). Through its 3 N, Ca2 shares edges with 3 Ca, and corners with 9 Ca (Ca–N–Ca 91 to 176°). That count leaves out Mg.", "The relaxed crystal is itself among the listed phases, one from Alexandria.", "The magnetic order is undecided, since no order with opposed spins was tried. DFT often gives a metal weak moments that the real one lacks, so this one's may not be real."]}, "run_times": {"relaxation_and_ground_state": ["The learned potential PET-MAD, first guess at the structure, which DFT may not use (13 atoms): 13 s on 4 vCPUs (AMD EPYC).", "r²SCAN single point, 2 runs (13 atoms): 12 s (135 k-points, light settings) and 19 s (40 k-points, spin-polarised) on 4 vCPUs (AMD EPYC).", "r²SCAN single point, 2 runs (13 atoms, 135 k-points, spin-polarised, light settings): 7 to 9 s each on 16 vCPUs (AMD EPYC).", "r²SCAN relaxation, 5 runs (13 atoms): from 10 s (135 k-points, 5 steps) to 21 s (324 k-points, spin-polarised, 4 steps) on 16 vCPUs (AMD EPYC), summing to 80 s.", "r²SCAN single point with band energies (13 atoms, 324 k-points, bands at 114 k-points, spin-polarised): 41 s on 16 vCPUs (Intel Xeon).", "Together these used 39 vCPU-minutes."]}}